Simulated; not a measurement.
{"formula": "PbHg2TeO6", "space_group": "R-3", "property": "Bader charges", "method": {"name": "r²SCAN, with Bader's analysis of the density", "program": "our DFT code", "known_error": "In our tests on over 100 crystals, our DFT code's and VASP's mean charges of an element differed by 0.01 e in the median, and by about 0.3 e at most, in perchlorates, where our DFT code's match a calculation with all the electrons."}, "notes": ["A Bader charge is not an oxidation state: in a salt it's usually smaller, and in an alloy it also counts how the atoms share the space.", "Our own script averages the atoms' charges, and gives any maximum of the density on a bond between two like atoms of a non-metal or metalloid to those atoms.", "The values leave out spin–orbit coupling.", "The remaining notes are on the crystal's structure and ground state.", "The gap in r²SCAN is typically 20 to 30% too narrow, by our tests."], "structure": {"cell": {"a": 5.844, "c": 14.71}, "sites": [["Pb", "3a", 0, 0, 0], ["Hg", "6c", 0, 0, 0.2489], ["Te", "3b", 0, 0, 0.5], ["O", "18f", 0.0107, 0.2755, 0.5769]], "relaxed_in": "r²SCAN", "starting_structure": "a calculated one from the Alexandria database"}, "values": {"mean_charges_e": {"Pb": 1.51, "Hg": 1.06, "Te": 3.38, "O": -1.17}, "mean_basin_volumes_Å3": {"Pb": 19.6, "Hg": 19.6, "Te": 8.7, "O": 12.9}}, "ground_state": {"method": "r²SCAN", "program": "our DFT code", "energy_above_hull_meV_per_atom": 42, "magnetic_order": "none"}, "run_times": {"this_property": ["Our DFT code, r²SCAN single point with Bader charges (10 atoms, 320 k-points): 31 s on 4 vCPUs (Intel Xeon)."]}}